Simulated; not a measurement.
{"formula": "RhPtP", "space_group": "F-43m", "property": "plasma frequency and Fermi velocity", "method": {"name": "r²SCAN", "program": "The DFT code and BoltzTraP2 26.3.1", "known_error": "In our tests on 28 metals, its plasma frequencies missed the measured ones by 13% in the median and were mostly too high, most of all in the magnets Fe and FeSn, at 1.7 and 2.6 times the measured."}, "notes": ["BoltzTraP2 interpolated the bands from 165 irreducible k-points. The sums over the Fermi surface are at 300 K, without spin–orbit coupling. The plasma frequency is Drude's, unscreened. All electrons are taken to have one mean free path λ, which isn't calculated. Correlations that make electrons heavier are left out."], "caution": "The crystal's structure or ground state is in some doubt; see the notes after the results.", "values": {"plasma_frequency_eV": 4.84, "rms_fermi_velocity_1e5_m_per_s": 4.04, "resistivity_times_mean_free_path_1e-16_ohm_m2": 13.0}, "structure": {"cell": {"a": 5.598}, "sites": [["Rh", "4a", 0, 0, 0], ["Pt", "4b", 0.5, 0.5, 0.5], ["P", "4c", 0.25, 0.25, 0.25]], "relaxed_in": "r²SCAN", "starting_structure": "a calculated one from the Alexandria database"}, "ground_state": {"method": "r²SCAN", "program": "dft", "energy_above_hull_meV_per_atom": 72, "magnetic_order": "none"}, "notes_on_the_results": {"notes": ["On their own k-mesh, these sums have 0.80 states per eV and atom at the Fermi level.", "The remaining notes are on the crystal's structure and ground state.", "Spin–orbit coupling takes the ground state's density of states at the Fermi level from 0.70 to 0.50 per eV per atom. So large a change may come from a sharp peak, and is then unreliable."]}, "run_times": {"this_property": ["r²SCAN single point with band energies, 3 runs (3 atoms, 1,024 k-points): from 7 s (bands at 72 k-points) to 12 s (bands at 320 k-points) on 4 vCPUs, summing to 27 s.", "BoltzTraP2, band interpolation and Boltzmann transport, 2 runs (3 atoms, 5 bands): 12 s (72 irreducible k-points) and 12 s (165 irreducible k-points) on 4 vCPUs (AMD EPYC).", "Together these used 3.4 vCPU-minutes."]}}